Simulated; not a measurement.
{"material": "amorphous Al₅₉Nb₄₁ oxide", "family": "amorphous high-κ oxides", "design": {"base": "Al", "second": "Nb", "second_percent": 41, "third": null, "third_percent": 0, "fourth": null, "fourth_percent": 0, "nitrogen": 0}, "nominal_atomic_percent": {"Al": 20.27, "Nb": 14.09, "O": 65.64}, "method": "The learned potential PET-MAD-S 1.6 cooled 6 melts of about 99 atoms (starting temperature 3400 to 3900 K) at 74 to 86 K/ps, with its pressure corrected to DFT's, to 45% of their starting temperature, and then to 300 K in a few ps. r²SCAN+rVV10 then relaxed each glass's atoms and volume at 0 K. Springs kept the hot anions from pairing. So fast a quench leaves more disorder than a real glass has, and the composition may really crystallise or unmix. VASP then calculated the cells in r²SCAN+rVV10 at one k-point, without spin. A cell counts as relaxed if no force is over 0.15 eV/Å. A learned potential proposes how the ions follow a strain or a field, and directions in which it slides are pinned. That can leave one cell's modulus a fifth too high. The moduli are Voigt's averages, an upper bound. Neighbours are counted within 1.32 times the cation's usual distance to its three nearest anions, and their means are over the cations. The mean bond length averages each kind of bond's median. The formation energy is from the elements' crystals and molecules, whose runs had their own cutoff and k-meshes, with no correction. The electrons' responses are plain r²SCAN's. The spectrum is of independent electrons on a finer mesh, with the empty bands raised by HSE06's shift. Tauc's line is fitted where α is 30,000 to 200,000 per cm, and no gap is given where it ends well below the cells' lowest transitions. The index is at 633 nm, from ε∞ in a finite field, with that spectrum's dispersion.", "check_against_measurements": {"summary": "Against measurements on dense films and bulk glasses of oxides and oxynitrides, this method's mean error, and its root-mean-square error in a change, were: density 1% low and 5% (45 cases); Young's modulus 18% low and 21% (29 cases); index 1% high and 3% (34 cases); dielectric constant κ 3% low and 37% (76 cases); Tauc gap 13% low and 23% (31 cases, and 1 with no value). Over amorphous materials of all sorts, they were 1% high and 2% for 50 bond lengths, and 1% high and 13% for 53 coordination numbers. No formation energy or thermal conductivity was compared.", "properties": {"density": {"bar": "met", "least_change_taken_as_resolved": "12%"}, "Young's modulus": {"bar": "missed, with an error in a change of 21% (23% among films), against a bar of 11% and 64% for predicting no change", "least_change_taken_as_resolved": "26%"}, "refractive index": {"bar": "missed, with an error in a change of 4.1% among films, against a bar of 3.5% and 19% for predicting no change", "least_change_taken_as_resolved": "7%"}, "dielectric constant κ": {"bar": "missed, with an error in a change of 37% (45% among films), against a bar of 15% and 90% for predicting no change", "least_change_taken_as_resolved": "57%"}, "Tauc gap": {"bar": "missed, with an error in a change of 23%, against a bar of 9% and 39% for predicting no change", "least_change_taken_as_resolved": "26%"}, "mean bond length": {"bar": "missed, with an error in a change of 2.7% among films, against a bar of 2% and 22% for predicting no change", "least_change_taken_as_resolved": "4%"}, "mean coordination number": {"bar": "missed, with an error in a change of 13% (15% among films), against a bar of 10% and 69% for predicting no change", "least_change_taken_as_resolved": "17%"}}}, "density_g_per_cm3": {"mean": 4.023, "standard_error": 0.035, "cells": 6}, "youngs_modulus_gpa": {"mean": 116.049, "standard_error": 6.893, "cells": 6}, "refractive_index": {"mean": 1.94, "standard_error": 0.004, "cells": 4}, "static_dielectric_constant": {"mean": 13.553, "standard_error": 0.521, "cells": 4}, "tauc_gap_ev": {"mean": 4.345, "standard_error": 0.078, "cells": 4}, "mean_coordination": {"mean": 5.059, "standard_error": 0.057, "cells": 6}, "mean_bond_length_angstrom": {"mean": 1.884, "standard_error": 0.004, "cells": 6}, "formation_energy_ev_per_atom": {"mean": -3.037, "standard_error": 0.006, "cells": 6}, "reuss_lower_bound_on_youngs_modulus_gpa": 104.957, "neighbours": {"Al": {"O": {"number": 4.667, "median_distance_angstrom": 1.812}}, "Nb": {"O": {"number": 5.619, "median_distance_angstrom": 1.969}}, "O": {"Al": {"number": 1.436, "median_distance_angstrom": 1.812}, "Nb": {"number": 1.21, "median_distance_angstrom": 1.969}}}, "spectrum": {"note": "Near and below the gap it includes the defect states that so fast a quench leaves.", "photon_energy_ev": [3.3, 3.8, 4.3, 4.8, 5.3, 5.8, 6.3, 6.8, 7.3], "epsilon_2": [0.0, 0.007, 0.032, 0.315, 1.016, 2.403, 3.388, 3.862, 3.78]}, "notes_on_the_results": {"remarks": ["HSE06's highest filled and lowest empty levels at Γ, which may be a defect's, lie 4.25, 4.07, 3.89, 4.30 eV apart in the cells. It puts the six levels on each side of the gap 1.14 eV further apart, on average, than r²SCAN does.", "Tauc's line is fitted to the cells' mean r²SCAN spectrum of independent electrons, raised by that much, where α is 30,000 to 200,000 cm⁻¹. α first reaches 10,000 cm⁻¹ at 4.50 eV and 100,000 cm⁻¹ at 5.25 eV.", "The cells' own indices are 1.938, 1.931, 1.939, 1.951, and those cells' mean density is 3.982 g/cm³."]}, "run_times": ["melt and quench on the learned potential PET-MAD-S 1.6 (with VASP's single points, to correct its pressure), 6 runs (99 atoms): 4,131 to 8,561 s each on 4 vCPUs (AMD EPYC, Intel Xeon).", "r²SCAN+rVV10 relaxation in VASP, 6 runs (99 atoms): 363 to 1,526 s each on 16 vCPUs (AMD EPYC).", "r²SCAN response to a field in VASP, 4 runs (99 atoms): 1,070 to 2,387 s each on 16 vCPUs (AMD EPYC, Intel Xeon).", "r²SCAN+rVV10 force constants in VASP, 4 runs (99 atoms): 497 to 688 s each on 16 vCPUs (AMD EPYC).", "r²SCAN+rVV10 elastic constants in VASP, 6 runs (99 atoms): 537 to 1,365 s each on 16 vCPUs (AMD EPYC, Intel Xeon).", "HSE06 levels in VASP, 4 runs (99 atoms): 109 to 244 s each on 16 vCPUs (AMD EPYC, Intel Xeon).", "r²SCAN optical spectrum in VASP, 4 runs (99 atoms): 802 to 1,163 s each on 16 vCPUs (AMD EPYC, Intel Xeon)."]}